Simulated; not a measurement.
{"formula": "TmCuAs2", "space_group": "P4/nmm", "property": "orbital make-up of the electronic states", "method": {"name": "r²SCAN, with Löwdin's projections of the states", "program": "our DFT code", "known_error": "In our tests on 61 crystals, our DFT code and VASP agreed within 0.05 eV on a centre and 1 point on a share nine times in ten, but another choice of orbitals often changes a share by 10 to 60% of itself, and typically moves a centre by 0.1 eV, or by 0.3 for an early metal's d and 0.7 for a metal's p."}, "notes": ["Our DFT code projects the states on free atoms' orbitals, made orthogonal by Löwdin's method, and our own script averages over energy, so counts and shares are approximate.", "A shell's centre is the mean energy of the middle 80% of its filled states, over all its element's atoms, and its marks are the means around their 10% and 90% points. Its count includes its share of the bonds, so a formally empty shell has one too.", "Energies are from the Fermi level, and states are counted down to −12 eV, or −17 for Tm 5d, As 4s and As 4p. A shell may have gaps between its marks, so its centre is a mean and needn't be a level. Weight in a distant band can pull a mark far out, and the centre too.", "Densities of states are of both spins, and are converged to about 5%, except beside narrow peaks and in dips. Those at the Fermi level are averaged over about 0.1 eV, so beside a steep edge they take in its tail.", "The rest of the states lies in shells that aren't named, such as most elements' outer s, or in no orbital, as between the atoms. Most metals' empty p shells aren't projected on, so their neighbours' counts and shares take in part of that weight.", "The d shell of Tm is wide enough to take in part of the neighbours' states, so its weight in the filled states and at the Fermi level can be too high.", "The remaining notes are on the crystal's structure and ground state.", "Tm is calculated as trivalent, with its 4f electrons held in the core, so their moment and levels are left out. Its PAW file is pslibrary's, regenerated with an added f projector that was set by agreement with VASP."], "structure": {"origin_choice": 2, "cell": {"a": 3.846, "c": 9.772}, "sites": [["Tm", "2c", 0.25, 0.25, 0.2651], ["Cu", "2a", 0.75, 0.25, 0], ["As", "2b", 0.75, 0.25, 0.5], ["As", "2c", 0.25, 0.25, 0.838]], "relaxed_in": "r²SCAN", "starting_structure": "a measured one from the Crystallography Open Database"}, "values": {"filled_shells": {"Tm 5d": {"electrons_per_atom": 2.2, "centre_eV": null, "lower_mark_eV": null, "upper_mark_eV": -0.8}, "Cu 3d": {"electrons_per_atom": 9.7, "centre_eV": -3.05, "lower_mark_eV": -4.3, "upper_mark_eV": -1.6}, "As 4s": {"electrons_per_atom": 1.6, "centre_eV": -11.16, "lower_mark_eV": -13.0, "upper_mark_eV": -5.9}, "As 4p": {"electrons_per_atom": 3.7, "centre_eV": -3.4, "lower_mark_eV": -6.4, "upper_mark_eV": -0.9}}, "states_at_the_fermi_level_per_eV_per_atom": 0.19, "mean_states_per_eV_per_atom_in_ranges_from_the_fermi_level": {"−1.5 to 0 eV": 0.5, "−0.3 to 0 eV": 0.23, "0 to 0.3 eV": 0.18, "0 to 1.5 eV": 0.14}, "shares_at_the_fermi_level_percent": {"As 4p": 61, "Tm 5d": 17, "Cu 3d": 13, "As 4s": 6, "the rest": 4}, "states_at_the_fermi_level_per_eV_per_atom_of_its_element": {"Tm 5d": 0.13, "Cu 3d": 0.095, "As 4s": 0.023, "As 4p": 0.23}}, "ground_state": {"method": "r²SCAN", "program": "our DFT code", "energy_above_hull_meV_per_atom": 0, "magnetic_order_without_4f_moments": "none"}, "notes_on_the_results": {"notes": ["Part of Tm 5d lies far down, among the s bands, which pull its lower mark down to −10.6 eV, and can pull its centre too, which comes out at −3.49 eV, so neither is given as a value.", "Within 1.5 eV of the Fermi level the density of states, per eV and atom and averaged over about 0.1 eV, is highest (0.80) at the lower end of that range. Within 1.5 eV of the Fermi level it is lowest (0.096) at +0.65 eV."]}, "run_times": {"this_property": ["Our DFT code, r²SCAN single point with density of states (8 atoms, 324 k-points, 2,023-point k-mesh for the density of states): 17 s on 16 vCPUs (AMD EPYC)."]}}